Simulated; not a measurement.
{"formula": "BaPd3H6", "space_group": "R3", "property": "band gap", "method": {"name": "HSE06, without phonons or spin–orbit coupling", "program": "dft", "known_error": "In our tests HSE06 closed several narrow gaps, of up to 0.3 eV, and an optical one of 0.75 eV. A zero can also be false where the real crystal has a lower symmetry."}, "structure": {"cell": {"a": 4.991, "c": 16.732}, "sites": [["Ba", "3a", 0, 0, 0], ["Pd", "3a", 0, 0, 0.1932], ["Pd", "3a", 0, 0, 0.4714], ["Pd", "3a", 0, 0, 0.7995], ["H", "9b", 0.0055, 0.5317, 0.0765], ["H", "9b", 0.01, 0.3525, 0.1966]], "relaxed_in": "r²SCAN", "starting_structure": "a calculated one from the Alexandria database"}, "values": {"band_gap_eV": 0.0}, "ground_state": {"method": "r²SCAN", "program": "dft", "energy_above_hull_meV_per_atom": 21, "band_gap_eV": 0.0, "magnetic_order": "none"}, "run_times": {"this_property": ["HSE06 single point with band energies (10 atoms, 196 k-points, bands at 6 k-points): 43 s on 16 vCPUs (Intel Xeon).", "HSE06 single point (10 atoms, 196 k-points): 25 s on 16 vCPUs (Intel Xeon).", "Together these used 18 vCPU-minutes."]}}